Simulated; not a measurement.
{"formula": "ErOsB2", "space_group": "Pnma", "property": "orbital make-up of the electronic states", "method": {"name": "r²SCAN, with Löwdin's projections of the states", "program": "our DFT code", "known_error": "In our tests on 61 crystals, our DFT code and VASP agreed within 0.05 eV on a centre and 1 point on a share nine times in ten, but another choice of orbitals often changes a share by 10 to 60% of itself, and typically moves a centre by 0.1 eV, or by 0.3 for an early metal's d and 0.7 for a metal's p."}, "notes": ["Our DFT code projects the states on free atoms' orbitals, made orthogonal by Löwdin's method, and our own script averages over energy, so counts and shares are approximate.", "A shell's centre is the mean energy of the middle 80% of its filled states, over all its element's atoms, and its marks are the means around their 10% and 90% points. Its count includes its share of the bonds, so a formally empty shell has one too.", "Energies are from the Fermi level, and states are counted down to −12 eV, or −17 for Er 5d and B 2p. A shell may have gaps between its marks, so its centre is a mean and needn't be a level. Weight in a distant band can pull a mark far out, and the centre too.", "Densities of states are of both spins, and are converged to about 5%, except beside narrow peaks and in dips. Those at the Fermi level are averaged over about 0.1 eV, so beside a steep edge they take in its tail.", "The rest of the states lies in shells that aren't named, such as most elements' outer s, or in no orbital, as between the atoms. Most metals' empty p shells aren't projected on, so their neighbours' counts and shares take in part of that weight.", "The d shell of Er is wide enough to take in part of the neighbours' states, so its weight in the filled states and at the Fermi level can be too high.", "These states are calculated without spin–orbit coupling, which would split Os 5d.", "The remaining notes are on the crystal's structure and ground state.", "Er is calculated as trivalent, with its 4f electrons held in the core, so their moment and levels are left out. Its PAW file is pslibrary's, regenerated with an added f projector that was set by agreement with VASP.", "The ground state's values with spin–orbit coupling are our DFT code's without it, plus the changes that VASP finds in r²SCAN, since our DFT code can't add it with our PAW files that hold 4f electrons in the core."], "values": {"filled_shells": {"Er 5d": {"electrons_per_atom": 2.2, "centre_eV": -3.21, "lower_mark_eV": -8.3, "upper_mark_eV": -0.7}, "Os 5d": {"electrons_per_atom": 6.8, "centre_eV": -3.26, "lower_mark_eV": -6.5, "upper_mark_eV": -0.9}, "B 2p": {"electrons_per_atom": 2.5, "centre_eV": -4.42, "lower_mark_eV": -8.8, "upper_mark_eV": -1.2}}, "states_at_the_fermi_level_per_eV_per_atom": 0.35, "mean_states_per_eV_per_atom_in_ranges_from_the_fermi_level": {"−1.5 to 0 eV": 0.43, "−0.3 to 0 eV": 0.48, "0 to 0.3 eV": 0.36, "0 to 1.5 eV": 0.22}, "shares_at_the_fermi_level_percent": {"Os 5d": 52, "B 2p": 26, "Er 5d": 16, "the rest": 6}, "states_at_the_fermi_level_per_eV_per_atom_of_its_element": {"Er 5d": 0.22, "Os 5d": 0.74, "B 2p": 0.18}}, "structure": {"cell": {"a": 5.833, "b": 5.271, "c": 6.33}, "sites": [["Er", "4c", 0.0094, 0.25, 0.1658], ["Os", "4c", 0.1771, 0.25, 0.6807], ["B", "8d", 0.1386, 0.5819, 0.4611]], "relaxed_in": "r²SCAN", "starting_structure": "a calculated one from the Materials Project"}, "ground_state": {"method": "r²SCAN", "program": "our DFT code", "energy_above_hull_meV_per_atom": 0, "magnetic_order_without_4f_moments": "none"}, "notes_on_the_results": {"notes": ["Within 1.5 eV of the Fermi level the density of states, per eV and atom and averaged over about 0.1 eV, is highest (0.71) at −1.10 eV. Within 1.5 eV of the Fermi level it is lowest (0.067) at +0.95 eV."]}, "run_times": {"this_property": ["Our DFT code, r²SCAN single point with density of states (16 atoms, 252 k-points, 1,573-point k-mesh for the density of states): 37 s on 16 vCPUs (AMD EPYC)."]}}